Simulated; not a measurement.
{"formula": "Na2CaCdAs2", "space_group": "Pmc2_1", "property": "refractive index and optical absorption", "method": {"name": "r²SCAN by independent particles, moved to HSE06's gap, without excitons, local fields, phonons or spin–orbit coupling", "program": "dft", "known_error": "In our tests on 54 crystals with direct gaps over 1.2 eV, it missed the refractive index measured below the gap by 3% on average, while Abbe numbers were about a quarter too high, and absorption near the edge was often only half the measured."}, "caution": "Some of these results are doubtful; see the notes after them.", "structure": {"cell": {"a": 4.407, "b": 8.653, "c": 7.404}, "sites": [["Na", "2a", 0, 0.1693, 0], ["Na", "2b", 0.5, 0.0835, 0.3231], ["Ca", "2a", 0, 0.4373, 0.3748], ["Cd", "2b", 0.5, 0.3094, 0.7121], ["As", "2a", 0, 0.1559, 0.6027], ["As", "2b", 0.5, 0.3839, 0.0859]], "relaxed_in": "r²SCAN", "starting_structure": "a calculated one, made by putting other elements into a structure from the Materials Project or the Crystallography Open Database and relaxing it with the learned potential PET-OMat"}, "values": {"refractive_index_at_long_wavelengths": 3.05, "electronic_permittivity": 9.31, "refractive_index_at_589_nm": 3.56, "refractive_index_at_589_nm_by_polarisation": {"along a": 3.63, "along b": 3.52, "along c": 3.54}, "birefringence_at_long_wavelengths": 0.077, "birefringence_at_589_nm": 0.11, "abbe_number": null, "onset_of_direct_absorption_at_1_per_μm_eV": 0.98, "onset_above_band_gap_eV": 0.14, "onset_of_direct_absorption_at_10_per_μm_eV": 2.22, "direct_absorption_at_589_nm_per_μm": 8.3, "efficiency_of_an_ideal_solar_cell_0.5_μm_thick_by_direct_absorption_percent": 24.2}, "ground_state": {"method": "r²SCAN", "program": "dft", "energy_above_hull_meV_per_atom": 0, "magnetic_order": "none"}, "notes_on_the_results": {"notes": ["Every transition is moved up by 0.15 eV, which makes the least direct gap 0.87 eV, as in HSE06. The band gap in HSE06 is 0.84 eV, and without phonons nothing is absorbed between the two.", "The transition across r²SCAN's least direct gap, at Γ, is allowed: its Kane energy 2|p|²/m is 2.24 eV, as a mean over polarisations (6.7 along a, 0.00 along b and 0.00 along c). Another strong transition lies only 0.05 eV higher, and isn't counted.", "Some polarisation reaches 1 per μm at 0.91 eV, and at 1.24 eV all of them do, a spread of 0.33 eV. By axis, it is first reached at 0.91 eV along a, 1.24 eV along b and 0.95 eV along c.", "Up to 8 eV, the mean ε₂, smoothed by 0.1 eV, has a peak of 15 at 3.8 eV.", "Light of 589 nm lies above the direct gap, so the index there is the real part of a complex one, which we haven't tested and which can change fast with the wavelength. The mean index rises by 0.3773 from 656 to 486 nm, for an Abbe number of 6.8, which doesn't count, since the crystal absorbs at or near those wavelengths.", "Sunlight (AM1.5G) offers 52.6 mA/cm² above the band gap of 0.84 eV, of which a film 500 nm thick on a mirror, with no reflection at its front, absorbs 47.8. With only the radiative loss of a perfect absorber with that gap, a film's efficiency would be 24.2%.", "The onsets share the error of HSE06's gap. In our tests on 27 semiconductors to which it gave under 1 eV, HSE06 missed the measured gap by 0.2 eV on average.", "The remaining notes are on the crystal's structure and ground state.", "At its size, the gap in r²SCAN is typically 20 to 40% too narrow, by our tests, and can be under half the real one."]}, "run_times": {"this_property": ["HSE06 single point with band energies (12 atoms, 72 k-points, bands at 4 k-points): 96 s on 16 vCPUs (Intel Xeon).", "r²SCAN single point with independent-particle optics (12 atoms, 108 k-points, 141 bands, k·p interpolation between the k-points): 2.9 min on 4 vCPUs (Intel Xeon).", "r²SCAN single point with independent-particle optics (12 atoms, 108 k-points, 1 k-point for the optics, 28 empty bands): 66 s on 4 vCPUs (Intel Xeon).", "Together these used 42 vCPU-minutes."]}}